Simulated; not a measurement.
{"formula": "C13H10ClN3O3", "space_group": "P-1", "property": "effective masses", "method": {"name": "r²SCAN+rVV10 without spin–orbit coupling or phonons, as the bare bands' conductivity masses, averaged over each edge's carriers at 300 K", "program": "The DFT code and BoltzTraP2 26.3.1", "known_error": "We have no test on crystals of molecules or on bands as narrow as its electrons', whose masses depend strongly on the functional, and whose real carriers often hop as small polarons."}, "notes": ["A carrier's mass is the harmonic mean over directions.", "The distance to the next band is the least at one k-point, among the states within 0.1 eV of the edge.", "Values are capped at 50 mₑ. A heavier mass is only rough, and the interpolation's noise can make it far too light.", "Coordinates of k are in the reciprocal axes of the conventional cell.", "The remaining notes are on the crystal's structure and ground state.", "In a crystal of molecules, the gap in r²SCAN+rVV10 was typically 35 to 45% narrower than by G₀W₀ in our tests."], "caution": "Some of these results are doubtful; see the notes after them.", "values": {"electron_mass_mₑ": 6.4, "electron_masses_by_direction_mₑ": {"at 20° from the normal to the ac plane": 4.8, "at 32° from [101]": 6.3, "at 16° from [11−1]": 9.8}, "electron_density_of_states_mass_mₑ": 6.3, "effective_density_of_conduction_states_at_300_K_per_cm3": 4e+20, "conduction_bottom_at": "near k = (0.07, 0.11, 0.16)", "distance_to_the_next_conduction_band_eV": 0.1, "hole_mass_mₑ": 2.3, "hole_masses_by_direction_mₑ": {"at 20° from a": 1.0, "at 5° from [1−10]": 3.2, "normal to the ab plane": "over 50"}, "hole_density_of_states_mass_mₑ": 3.0, "effective_density_of_valence_states_at_300_K_per_cm3": 1.3e+20, "valence_top_at": "zone-boundary point k = (0, 0.5, 0.5)", "distance_to_the_next_valence_band_eV": 0.03}, "structure": {"cell": {"a": 5.876, "b": 7.039, "c": 15.655, "alpha": 79.07, "beta": 81.44, "gamma": 64.86}, "sites": [["C", "2i", 0.009, 0.2793, 0.4549], ["C", "2i", 0.0097, 0.2138, 0.8808], ["C", "2i", 0.0437, 0.7888, 0.4514], ["C", "2i", 0.0924, 0.0653, 0.6935], ["C", "2i", 0.1181, 0.4813, 0.8129], ["C", "2i", 0.1487, 0.1158, 0.6056], ["C", "2i", 0.1567, 0.8919, 0.2746], ["C", "2i", 0.2207, 0.9527, 0.1809], ["C", "2i", 0.244, 0.3076, 0.9544], ["C", "2i", 0.2465, 0.4605, 0.8842], ["C", "2i", 0.2916, 0.7527, 0.4201], ["C", "2i", 0.3138, 0.3239, 0.3471], ["C", "2i", 0.3473, 0.8052, 0.332], ["H", "2i", 0.126, 1.0032, 0.0562], ["H", "2i", 0.1116, 0.5976, 0.7555], ["H", "2i", 0.1766, 0.4815, 0.3249], ["H", "2i", 0.2414, -0.0074, 0.7379], ["H", "2i", 0.3416, 0.0812, 0.5802], ["H", "2i", 0.3188, 0.2133, 0.3058], ["H", "2i", 0.3387, 0.2816, 0.0127], ["H", "2i", 0.4395, 0.6803, 0.4648], ["H", "2i", 0.499, 0.3231, 0.3472], ["H", "2i", 0.4598, 0.2264, 0.693], ["O", "2i", 0.1467, 0.6487, 0.5989], ["O", "2i", 0.2483, 0.2566, 0.4366], ["O", "2i", 0.3607, 0.0458, 0.1597], ["N", "2i", -0.0012, 0.3591, 0.8116], ["N", "2i", 0.1132, 0.9165, 0.1168], ["N", "2i", 0.1257, 0.1839, 0.9529], ["Cl", "2i", 0.401, 0.6212, 0.8835]], "relaxed_in": "r²SCAN+rVV10", "starting_structure": "a measured one from the Crystallography Open Database"}, "ground_state": {"method": "r²SCAN+rVV10", "program": "dft", "energy_above_hull_meV_per_atom": 272, "magnetic_order": "none"}, "notes_on_the_results": {"notes": ["Holes, whose edge lies at the zone-boundary point k = (0, 0.5, 0.5): 1.00 mₑ at 20° from a, 3.24 at 5° from [1−10] and 260 normal to the ab plane, with a harmonic mean of 2.28. Their density-of-states mass, with all bands and valleys, is 2.95 mₑ. At the edge's own wavevector, the next band lies 0.05 eV lower. Among the states within 0.1 eV of the edge, that vertical distance falls to about 0.03 eV.", "HSE06 puts the conduction bottom at Γ, so the electrons' masses may differ from these.", "The remaining notes are on the crystal's structure and ground state.", "Its volume ends 8% smaller than in the measured structure from which it began. The calculation leaves out thermal and zero-point expansion."]}, "run_times": {"this_property": ["r²SCAN+rVV10 single point with band energies, 6 runs (60 atoms, 24 k-points): from 10 s (bands at 1 k-point) to 71 s (bands at 320 k-points) on 16 vCPUs, summing to 4.1 min.", "BoltzTraP2, band interpolation and Boltzmann transport (60 atoms, 8 bands, 582 irreducible k-points): 6 s on 4 vCPUs (AMD EPYC).", "Together these used 66 vCPU-minutes."]}}